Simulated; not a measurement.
{"formula": "Ba4La3F17", "space_group": "P1", "property": "point defect", "of": {"defect": "S on F's site", "site": ["F", "1a", 0.0648, 0.2899, 0.9604]}, "method": {"name": "r²SCAN supercell at one k-point, searched from several starting structures in PBEsol, corrected for its size, and set against HSE06's band edges", "program": "VASP 6.6.1, with our DFT code for the band edges and the permittivity, and pydefect 0.10.1 for the correction", "known_error": "Twenty-four acceptors' levels were 0.26 eV from measured ones on average, and mostly too deep; formation energies were 0.5 eV off for Schottky and Frenkel pairs, nearly all in halides, and a like calculation of neutral oxygen vacancies was 0.8 eV off."}, "notes": ["Charges from +3 to −1 were calculated, in a supercell of 48 atoms whose images lie 9.6 Å apart. There, at one mean-value k-point, away from Γ, VASP relaxed 19 defect structures with PBEsol, and then, with r²SCAN, the best at each charge that the defect held. A relaxation stops, often at its first step in the second functional, once it is predicted to gain under 4 meV more in the first or 8 meV in the second, and that gain is counted. One that runs out of steps may have up to 50 meV left. The size correction (after Kumagai and Oba) uses a static permittivity of 13.8 to 17.8 by axis. Of three sites it is on the one that is lowest at a charge of −1, by 0.77 and 0.93 eV in PBEsol. Its other charges were started only there, and on another site its levels may differ. Of the 34 sites that F has, only three were calculated.", "The remaining notes are on the crystal's structure and ground state.", "The gap of a halide in r²SCAN is typically 25 to 35% too narrow, by our tests."], "caution": "Some of these results are doubtful; see the notes after them.", "structure": {"cell": {"a": 9.575, "b": 9.58, "c": 9.618, "alpha": 73.19, "beta": 72.69, "gamma": 72.92}, "sites": [["Ba", "1a", 0, 0, 0], ["Ba", "1a", 0.0385, 0.6337, 0.7905], ["Ba", "1a", 0.4296, 0.8388, 0.6953], ["Ba", "1a", 0.4717, 0.473, 0.4725], ["Ba", "1a", 0.6248, 0.7884, 0.0478], ["Ba", "1a", 0.6755, 0.4254, 0.8497], ["Ba", "1a", 0.7802, 0.0441, 0.6344], ["Ba", "1a", 0.8422, 0.6804, 0.425], ["La", "1a", 0.1157, 0.2763, 0.5822], ["La", "1a", 0.1969, 0.8938, 0.3498], ["La", "1a", 0.2624, 0.5638, 0.1227], ["La", "1a", 0.3387, 0.2129, 0.9074], ["La", "1a", 0.5791, 0.1249, 0.2713], ["La", "1a", 0.9097, 0.3534, 0.1942], ["F", "1a", 0.0092, 0.5758, 0.116], ["F", "1a", 0.0648, 0.2899, 0.9604], ["F", "1a", 0.0849, 0.7787, 0.2252], ["F", "1a", 0.1178, 0.0472, 0.5296], ["F", "1a", 0.1815, 0.4914, 0.3946], ["F", "1a", 0.1888, 0.762, 0.9057], ["F", "1a", 0.2053, 0.3045, 0.1642], ["F", "1a", 0.2261, 0.0891, 0.7778], ["F", "1a", 0.2441, 0.3903, 0.6911], ["F", "1a", 0.2735, 0.992, 0.0828], ["F", "1a", 0.2805, 0.7198, 0.5664], ["F", "1a", 0.3502, 0.4618, 0.9009], ["F", "1a", 0.3792, 0.6889, 0.2481], ["F", "1a", 0.3842, 0.199, 0.4781], ["F", "1a", 0.4348, 0.9413, 0.3254], ["F", "1a", 0.4749, 0.6575, 0.9536], ["F", "1a", 0.4844, 0.3915, 0.19], ["F", "1a", 0.518, -0.0018, 0.8255], ["F", "1a", 0.541, 0.149, 0.03], ["F", "1a", 0.5613, 0.2816, 0.7122], ["F", "1a", 0.5984, 0.5975, 0.5995], ["F", "1a", 0.6526, 0.9442, 0.4826], ["F", "1a", 0.6977, 0.2483, 0.3842], ["F", "1a", 0.7101, 0.566, 0.2821], ["F", "1a", 0.7242, 0.748, 0.7438], ["F", "1a", 0.7579, 0.9072, 0.1907], ["F", "1a", 0.7814, 0.2275, 0.0888], ["F", "1a", 0.8076, 0.5287, 0.9924], ["F", "1a", 0.8703, 0.8792, 0.8751], ["F", "1a", 0.8996, 0.1917, 0.7596], ["F", "1a", 0.9351, 0.4864, 0.6631], ["F", "1a", 0.9318, 0.3595, 0.4335], ["F", "1a", 0.9867, 0.0822, 0.2741], ["F", "1a", 0.9857, 0.8138, 0.5294]], "relaxed_in": "r²SCAN", "starting_structure": "a guess, made by putting other elements into another crystal's structure, and relaxing or resizing it with learned potentials"}, "values": {"stable_charges": null, "transition_levels": null, "formation_energy_with_fermi_level_at_valence_band_top_eV": null, "formation_energy_with_fermi_level_in_mid_gap_eV": null}, "ground_state": {"method": "r²SCAN", "program": "our DFT code", "energy_above_hull_meV_per_atom": 0, "magnetic_order": "none"}, "notes_on_the_results": {"notes": ["The band edges are HSE06's, by our DFT code, 8.3 eV apart. Aligned by the mean electrostatic potential, HSE06's valence-band top lies 1.00 eV below r²SCAN's, and its conduction-band bottom 0.62 eV above r²SCAN's, whose gap is 6.66 eV with the supercell's settings. Unless it is said below, a deep level stays put while those edges move, so its depth changes by that edge's shift.", "The defect's levels aren't settled, since at a charge of 0 and −1 the whole cell rearranged. Started from the same rearrangement, the perfect supercell gains nothing that matters in PBEsol, so the rearrangement is the defect's own, and reaches too far for this cell.", "The study goes on without counting those runs of the defect, so none of the numbers below is settled. As the Fermi level rises through the gap, the defect's charge goes from +3 to +2, then +1, then −1. (+3/+2) lies 1.92 eV above the valence-band top and 6.36 eV below the conduction-band bottom. (+2/+1) lies 2.17 eV above the valence-band top and 6.10 eV below the conduction-band bottom. (+1/−1) lies 4.02 eV above the valence-band top and 4.26 eV below the conduction-band bottom. It takes more than one electron at once (negative U), and there the charge 0 lies 0.63 eV higher.", "At a charge of −1, it has 3 La at 2.74 to 3.09 Å, 7 F at 2.78 to 3.17 Å and 2 Ba at 3.03 to 3.06 Å, where F had 2 La at 2.44 Å, 6 F at 2.73 to 3.30 Å and 2 Ba at 2.92 to 3.20 Å, and lies 0.4 Å off the site. At a charge of +1, it has 2 F at 1.74 to 2.24 Å, where F had 2 La at 2.44 Å, 5 F at 2.73 to 2.84 Å and 1 Ba at 2.92 Å (of which 1 Ba is now 4.53 Å away, 2 La are now 2.93 Å away and 3 F are now 4.40 to 4.48 Å away), and lies 2.7 Å off the site, and 2 F atoms have moved 2.7 to 3.0 Å towards the defect's site. At a charge of +2, with one unpaired electron and 67% of the atoms' spin on one S, it has 2 F at 1.71 to 2.00 Å, where F had 2 La at 2.44 Å, 5 F at 2.73 to 2.84 Å and 1 Ba at 2.92 Å (of which 1 Ba is now 4.39 Å away, 2 La are now 2.92 Å away and 3 F are now 4.21 to 4.32 Å away), and lies 2.5 Å off the site, and 2 F atoms have moved 2.7 to 3.0 Å towards the defect's site. At a charge of +3, it has 4 F at 1.76 to 1.99 Å, where F had 2 La at 2.44 Å, 5 F at 2.73 to 2.84 Å and 1 Ba at 2.92 Å (of which 1 Ba is now 4.15 Å away, 2 La are now 2.89 Å away and 3 F are now 3.97 to 4.19 Å away), and lies 2.1 Å off the site, and 2 F atoms have moved 2.8 Å towards the defect's site.", "Formation energy, not settled: 1.84 eV with the Fermi level in mid-gap (−6.14 eV at the valence-band top and −2.30 eV at the conduction-band bottom), under the conditions of growth that favour the defect most, with chemical potentials, counted from the elements at 0 K, of −0.10 eV for S and −3.89 eV for F, in equilibrium with solid BaS₃ from the Materials Project, solid BaSF and solid LaSF from the Materials Project. Where the energy is below zero, the defect would form until it had moved the Fermi level.", "At a charge of 0 and −1 at least one starting structure didn't settle, or rearranged the whole cell, and is left out. Much of the conduction-band bottom lies on La, whose 4f levels r²SCAN misplaces, so the defect's levels are less sure than usual.", "These further numbers aren't settled. States at a charge of 0 and −1 aren't counted, since the whole cell rearranged. If they are counted, then by r²SCAN's own states, at +3, +2, +1, 0 and −1, (+1/−1) lies 3.31 eV above the valence-band top, and the uncounted state at a charge of 0 misses being stable by 0.60 eV. The formation energy in mid-gap is then 0.43 eV, under the conditions of growth that favour the defect most.", "At a charge of +1, +2 and +3 it has moved so far that it is really an interstitial beside a vacancy. Only the nearest neighbours are listed, so longer bonds may be left out."]}, "run_times": {"this_property": ["Our DFT code, r²SCAN single point (48 atoms, 12 k-points): 8 s on 16 vCPUs (AMD EPYC).", "Our DFT code, HSE06 single point with band energies (48 atoms, 8 k-points, bands at 1 k-point): 7.0 min on 32 vCPUs (Intel Xeon).", "Our DFT code, r²SCAN single point with band energies (48 atoms, 3×3×3 k-mesh, bands at 4 k-points): 21 s on 16 vCPUs (Intel Xeon).", "Our DFT code, r²SCAN DFPT Γ-point phonons, permittivity and Born charges with their ground state (48 atoms, 12 k-points, further k-points of its own for the field's response): 6.0 min on 16 vCPUs (Intel Xeon).", "pydefect, finite-size charge corrections, 21 runs: 2 to 3 s each on 4 vCPUs (AMD EPYC), summing to 50 s.", "Its runs, timed or not, include those on the perfect crystal, and any on an element, but not those behind its hull of competing phases."]}}